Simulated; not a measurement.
{"formula": "LiY4ZnAl2", "space_group": "R-3m", "property": "orbital make-up of the electronic states", "method": {"name": "r²SCAN, with Löwdin's projections of the states", "program": "our DFT code", "known_error": "In our tests on 61 crystals, our DFT code and VASP agreed within 0.05 eV on a centre and 1 point on a share nine times in ten, but another choice of orbitals often changes a share by 10 to 60% of itself, and typically moves a centre by 0.1 eV, or by 0.3 for an early metal's d and 0.7 for a metal's p."}, "notes": ["Our DFT code projects the states on free atoms' orbitals, made orthogonal by Löwdin's method, and our own script averages over energy, so counts and shares are approximate.", "A shell's centre is the mean energy of the middle 80% of its filled states, over all its element's atoms, and its marks are the means around their 10% and 90% points. Its count includes its share of the bonds, so a formally empty shell has one too.", "In our tests against measurement (in arXiv:1505.05245 and arXiv:2007.11150), r²SCAN put the d states of Zn and Cd 1.6 to 3.2 eV too high.", "Energies are from the Fermi level, and states are counted down to −17 eV. A shell may have gaps between its marks, so its centre is a mean and needn't be a level. Weight in a distant band can pull a mark far out, and the centre too.", "Densities of states are of both spins, and are converged to about 5%, except beside narrow peaks and in dips. Those at the Fermi level are averaged over about 0.1 eV, so beside a steep edge they take in its tail.", "The rest of the states lies in shells that aren't named, such as most elements' outer s, or in no orbital, as between the atoms. Most metals' empty p shells aren't projected on, so their neighbours' counts and shares take in part of that weight.", "The d shell of Y is wide enough to take in part of the neighbours' states, so its weight in the filled states and at the Fermi level can be too high."], "values": {"filled_shells": {"Y 4d": {"electrons_per_atom": 2.2, "centre_eV": -1.51, "lower_mark_eV": -4.4, "upper_mark_eV": -0.2}, "Zn 3d": {"electrons_per_atom": 9.9, "centre_eV": -7.26, "lower_mark_eV": -7.3, "upper_mark_eV": -7.2}, "Al 3p": {"electrons_per_atom": 2.7, "centre_eV": -1.54, "lower_mark_eV": -3.4, "upper_mark_eV": -0.5}}, "states_at_the_fermi_level_per_eV_per_atom": 0.74, "mean_states_per_eV_per_atom_in_ranges_from_the_fermi_level": {"−1.5 to 0 eV": 0.71, "−0.3 to 0 eV": 0.67, "0 to 0.3 eV": 0.62, "0 to 1.5 eV": 0.67}, "shares_at_the_fermi_level_percent": {"Y 4d": 85, "Al 3p": 4, "the rest": 10}, "states_at_the_fermi_level_per_eV_per_atom_of_its_element": {"Y 4d": 1.26, "Zn 3d": 0.017, "Al 3p": 0.13}}, "structure": {"cell": {"a": 5.123, "c": 25.139}, "sites": [["Li", "3a", 0, 0, 0], ["Y", "6c", 0, 0, 0.1279], ["Y", "6c", 0, 0, 0.3781], ["Zn", "3b", 0, 0, 0.5], ["Al", "6c", 0, 0, 0.2538]], "relaxed_in": "r²SCAN", "starting_structure": "a calculated one from the Alexandria database"}, "ground_state": {"method": "r²SCAN", "program": "our DFT code", "energy_above_hull_meV_per_atom": 0, "magnetic_order": "none"}, "notes_on_the_results": {"notes": ["Within 1.5 eV of the Fermi level the density of states, per eV and atom and averaged over about 0.1 eV, is highest (1.04) at +1.40 eV. Within 1.5 eV of the Fermi level it is lowest (0.40) at +0.85 eV."]}, "run_times": {"this_property": ["Our DFT code, r²SCAN single point with density of states (8 atoms, 8×8×8 k-mesh, 15×15×15 k-mesh for the density of states): 28 s on 16 vCPUs (Intel Xeon)."]}}